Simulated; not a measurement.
{"formula": "BiMn2O2(PO4)", "space_group": "Pnma", "property": "electronic permittivity and Born charges", "method": {"name": "HSE06 perturbation theory, with the ions held, on the structure from r²SCAN+U (U = 1.7 eV on Mn), in its magnetic order", "program": "dft", "known_error": "In our tests of HSE06 on 15 magnetic insulators, beside four in which it gave no value or didn't finish, the electronic permittivity was typically 6% from the measured one, and no crystal's mean error was much over 10%, except in two compounds of Eu, whose values were 20 and 51% too high."}, "notes": ["The indices and the reflectance, at normal incidence, hold well below the gap and above the vibrations, and the polarisability is by Clausius and Mossotti's relation. A single permittivity is a mean over directions, and the single index and the reflectance follow from the mean electronic permittivity. The principal indices are listed lowest first, and the birefringence is their spread.", "Tensors have x along a and y in the plane of a and b, and a Born tensor is that of the atom at its site's listed position, with a row for each direction of the field. An element's sites are numbered in the structure's order.", "The structure's stability wasn't tested in HSE06.", "The values leave out spin–orbit coupling.", "The remaining notes are on the crystal's structure and ground state.", "In our tests on oxides, the gap in r²SCAN with a U missed measured ones by 0.5 eV on average, and was about as often too wide as too narrow.", "With spin–orbit coupling a gap in r²SCAN+U is usually too narrow, so it needn't be nearer the real one than the gap without.", "r²SCAN+U can choose the wrong magnetic order, or give one to a crystal that really has none."], "caution": "The crystal's structure or ground state is in some doubt; see the notes after the results.", "structure": {"cell": {"a": 12.091, "b": 5.389, "c": 8.109}, "sites": [["Bi", "4c", 0.0947, 0.25, 0.0123], ["Mn", "4c", 0.3982, 0.25, 0.1902], ["Mn", "4c", 0.4017, 0.25, 0.7931], ["P", "4c", 0.1974, 0.25, 0.4685], ["O", "4c", 0.2394, 0.25, 0.2891], ["O", "4c", 0.294, 0.25, 0.5902], ["O", "8d", 0.0057, 0.5027, 0.8341], ["O", "8d", 0.1263, 0.013, 0.492]], "relaxed_in": "r²SCAN+U (U = 1.7 eV on Mn)", "starting_structure": "a calculated one from the Materials Project"}, "values": {"electronic_permittivity": 3.58, "refractive_index": 1.89, "principal_refractive_indices": [1.84, 1.879, 1.958], "birefringence": 0.118, "reflectance_below_the_gap": 0.095, "electronic_polarisability_Å3_per_formula_unit": 14.6, "electronic_permittivity_tensor": [[3.39, 0, 0], [0, 3.83, 0], [0, 0, 3.53]], "born_charges_e": [{"site": "Bi", "mean": 3.6, "tensor": [[2.92, 0, 0.58], [0, 4.8, 0], [0.43, 0, 3.08]]}, {"site": "Mn1", "mean": 2.43, "tensor": [[2.33, 0, 0.5], [0, 2.25, 0], [0.51, 0, 2.72]]}, {"site": "Mn2", "mean": 2.43, "tensor": [[1.99, 0, -0.38], [0, 2.48, 0], [-0.42, 0, 2.83]]}, {"site": "P", "mean": 3.69, "tensor": [[3.69, 0, 0.41], [0, 3.92, 0], [0.05, 0, 3.45]]}, {"site": "O1", "mean": -1.92, "tensor": [[-1.95, 0, 0.03], [0, -1.22, 0], [0.21, 0, -2.58]]}, {"site": "O2", "mean": -1.96, "tensor": [[-2.27, 0, -0.84], [0, -1.68, 0], [-0.78, 0, -1.92]]}, {"site": "O3", "mean": -2.17, "tensor": [[-1.72, 0.24, -0.05], [0.86, -2.79, 0.08], [-0.03, 0.12, -2.0]]}, {"site": "O4", "mean": -1.97, "tensor": [[-1.63, -0.64, 0.04], [-0.64, -2.49, 0.12], [0.07, 0.17, -1.79]]}]}, "ground_state": {"method": "r²SCAN+U", "program": "dft", "energy_above_hull_meV_per_atom": 0, "magnetic_order": "antiferromagnetic"}, "notes_on_the_results": {"notes": ["The remaining notes are on the crystal's structure and ground state.", "The ground state's band edges weren't searched for again with spin–orbit coupling, so its gap with that may be too wide."]}, "run_times": {"this_property": ["HSE06 single point (40 atoms, 12 k-points, spin-polarised): 97 s on 16 vCPUs (AMD EPYC).", "HSE06 DFPT permittivity and Born charges with their ground state (40 atoms, 12 k-points, spin-polarised): 38 min on 32 vCPUs (AMD EPYC).", "Together these used 21 vCPU-hours."]}}